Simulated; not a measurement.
{"formula": "Ni0.492Pd0.508", "space_group": "Fm-3m", "property": "random alloy", "of": {"alloy": "Ni1-xPdx", "x": 0.508}, "method": {"name": "r²SCAN on a special quasirandom cell of 63 atoms, at 0 K and without the entropy of mixing", "program": "The DFT code, and icet 4.0 for the arrangement", "known_error": "In our tests on eight alloys of two metals, the mixing energy missed the measured or fitted one by 17 meV per atom on average, and by 48 in Cu–Au."}, "notes": ["The cell's spins were started in the ferromagnetic order that was found for Ni, but any on Pd as they lie in Pd. No other start was tried, so a lower state may exist, and a real alloy's spins may be disordered. The mixing energy is taken from each end member's own lowest state, which for Pd is ferromagnetic.", "In our tests on metals, r²SCAN made strong magnets' moments 14% too large on average, and gave moments to many that have no magnetic order, which can also shift a mixing energy.", "The distances are means over each shared site's 12 nearest atoms.", "Our list of phases has no other structure of this formula, so none was compared."], "structure": {"cell": {"a": 3.737}, "sites": [[{"Ni": 0.492, "Pd": 0.508}, "4a", 0, 0, 0]], "relaxed_in": "r²SCAN", "starting_structure": "one between the relaxed Ni and Pd, both begun in the structure of Ni, which is a measured one from the Crystallography Open Database"}, "values": {"mixing_energy_meV_per_atom": 31.8, "interaction_parameter_eV_per_shared_site": 0.127, "formation_energy_eV_per_atom": 0.032, "net_spin_moment_μB_per_atom": 0.58, "mean_sizes_of_spin_moments_in_atomic_spheres_μB": {"Pd": 0.26, "Ni": 1.0}, "density_g_per_cm3": 10.55, "volume_Å3_per_atom": 13.05, "volume_above_vegards_law_percent": 3.2, "mean_nearest_neighbour_distances_Å": {"Ni–Ni": 2.6, "Ni–Pd": 2.64, "Pd–Pd": 2.7}}, "ground_state": {"method": "r²SCAN", "program": "dft", "energy_above_hull_meV_per_atom": 47}, "notes_on_the_results": {"notes": ["Among measured and predicted phases the hull is of NiPd3 (P4/mmm) and Ni in its lowest form, and lies 15 meV per atom below the end members in this structure, from which the mixing energy is taken.", "The mixing energy takes the end members on the cell's own k-points, and would be 31.8 meV per atom with them on their usual meshes. In our tests on small cells of metals, the k-points left errors of up to 4 meV per atom in the mixing energy.", "The structure is the supercell's average, in Ni's symmetry, and the atoms lie up to 0.17 Å from its sites. A learned potential took the relaxation's first steps, and DFT finished it.", "The formation energy is relative to fcc Pd (ferromagnetic in r²SCAN, unlike the real metal; the moments lower it by about 10 meV per atom) and ferromagnetic fcc Ni."]}, "run_times": {"this_property": ["r²SCAN single point, 22 runs: from 1 s (1 atom, 9×9×9 k-mesh, spin-polarised) to 2.5 min (1 atom, 9,072 k-points, spin-polarised) on 4 vCPUs, summing to 6.3 min.", "r²SCAN single point (63 atoms, 144 k-points, spin-polarised): 5.8 h on 32 vCPUs (AMD EPYC).", "r²SCAN relaxation, 6 runs: from 8 s (1 atom, 18×18×18 k-mesh, spin-polarised, 4 steps) to 24 s (2 atoms, 4,000 k-points, spin-polarised, 5 steps) on 4 vCPUs, summing to 84 s.", "r²SCAN relaxation, 2 runs (spin-polarised): 27 s (2 atoms, 10,976 k-points, 5 steps) and 17 h (63 atoms, 4×4×4 k-mesh, 6 steps) on 16 vCPUs.", "r²SCAN single point with band energies, 2 runs (1 atom, spin-polarised): 10 s (27×27×27 k-mesh, bands at 572 k-points) and 10 s (24×24×24 k-mesh, bands at 413 k-points) on 4 vCPUs (Intel Xeon).", "The learned potential PET-MAD, first guess at the structure, which DFT may not use (1 atom): 13 s on 4 vCPUs (Intel Xeon).", "The learned potential PET-OMat, relaxations of the shaken end members, with the choice of their supercell (63 atoms): 35 s on 4 vCPUs (Intel Xeon).", "icet and the learned potential PET-OMat, search for a special quasirandom structure, and its relaxation to start DFT from (63 atoms): 29 s on 4 vCPUs (Intel Xeon).", "r²SCAN relaxation, with its SCF unconverged (63 atoms, 4×4×4 k-mesh, spin-polarised): 4.7 h on 16 vCPUs (AMD EPYC).", "r²SCAN relaxation, out of memory (63 atoms, 4×4×4 k-mesh, spin-polarised): 14 s on 32 vCPUs (AMD EPYC).", "Together these used 527 vCPU-hours.", "Its runs, timed or not, include those on its pure end members."]}}